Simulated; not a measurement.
{"formula": "MgZn2Te3", "space_group": "Cc", "property": "Pockels effect", "method": {"name": "r²SCAN perturbation theory for χ⁽²⁾, the Raman tensors and the Born charges, and r²SCAN+rVV10 finite displacements for the vibrations at Γ, in a clamped cell at 0 K and at low optical frequency", "program": "The DFT code, with our own scripts for combining those by Veithen, Gonze and Ghosez's formula", "known_error": "In our tests on ten bulk crystals with gaps over 1.5 eV in r²SCAN, a main entry was typically 16% from the measured one and 0.6 to 1.3 times it, but three or four times off against films of AlN and GaN, and other entries were rougher."}, "notes": ["r is in Voigt's notation, with x along a, y along b and z normal to both. Symmetry gives the entries that aren't listed, and all change sign in the inverted crystal.", "Each largest value is over all polarisations of the light and directions of the field. The field's sense, which isn't given, is the one that makes r positive, and its parts' signs follow that.", "A field E changes the refractive index n by −n³rE/2.", "The electrons' and the ions' parts are given for the six largest entries only.", "The values leave out spin–orbit coupling.", "The remaining notes are on the crystal's structure and ground state.", "The gap in r²SCAN+rVV10 is typically 20 to 30% too narrow, by our tests.", "With spin–orbit coupling a gap in r²SCAN+rVV10 is usually too narrow, so it needn't be nearer the real one than the gap without."], "values": {"largest_r_pm_per_V": 3.6, "largest_n3r_pm_per_V": 63.1, "largest_n3r_over_the_permittivity_along_the_field_pm_per_V": 6.82, "of_the_largest_r": {"light_polarised": "along z", "field": "along z", "electrons_part_pm_per_V": 3.54, "ions_part_pm_per_V": 0.06, "clamped_permittivity_along_the_field": 9.25, "vibrations_that_give_most": [{"frequency_cm-1": 258, "part_pm_per_V": -0.1, "kinetic_energy": "89% on Mg and 11% on Te"}, {"frequency_cm-1": 172, "part_pm_per_V": 0.07, "kinetic_energy": "78% on Zn and 22% on Te"}, {"frequency_cm-1": 63, "part_pm_per_V": 0.07, "kinetic_energy": "68% on Te and 23% on Zn"}]}, "r_pm_per_V": {"r33": 3.6, "r11": -2.47, "r62": 2.46, "r21": 2.4, "r42": -1.76, "r23": -1.75, "r51": -1.72, "r13": -1.66, "r53": 0.01, "r31": -0.01}, "electrons_parts_pm_per_V": {"r33": 3.54, "r11": -2.39, "r62": 2.39, "r21": 2.4, "r42": -1.71, "r23": -1.73}, "ions_parts_pm_per_V": {"r33": 0.06, "r11": -0.07, "r62": 0.07, "r21": 0.01, "r42": -0.06, "r23": -0.02}, "refractive_indices_for_light_polarised": {"along b": 2.588, "at θ = 69° from z and φ = 0° from x": 2.59, "at θ = 21° from z and φ = 180° from x": 2.599}}, "structure": {"cell": {"a": 7.594, "b": 13.187, "c": 7.57, "beta": 109.24}, "sites": [["Mg", "4a", 0, 0.0854, 0], ["Zn", "4a", 0.0005, 0.2537, 0.4993], ["Zn", "4a", 0.0011, 0.417, -0.0005], ["Te", "4a", 0.3681, 0.4094, 0.1139], ["Te", "4a", 0.3702, 0.2424, 0.6284], ["Te", "4a", 0.3875, 0.082, 0.1295]], "relaxed_in": "r²SCAN+rVV10", "starting_structure": "a calculated one from the Alexandria database"}, "ground_state": {"method": "r²SCAN+rVV10", "program": "dft", "energy_above_hull_meV_per_atom": 15, "magnetic_order": "none"}, "notes_on_the_results": {"notes": ["The electrons' response keeps r²SCAN's own gap, which is about 2.2 eV on its k-mesh, though a mesh can miss the band edges. The cell is clamped, as above its acoustic resonances, so the part that a piezoelectric strain adds is left out.", "The product n³r is largest for about the same light and field as r.", "The ratio of n³r to the clamped permittivity along the field is largest for about the same light and field as r."]}, "run_times": {"this_property": ["r²SCAN DFPT Raman tensors and χ⁽²⁾ with their ground state (12 atoms, 3×3×3 k-mesh, 6×6×6 k-mesh for the density and further k-points of its own for the field's response): 22 min on 16 vCPUs (AMD EPYC).", "r²SCAN+rVV10 finite-difference Γ-point phonons with their ground state (12 atoms, 36 k-points): 3.3 min on 16 vCPUs (AMD EPYC).", "r²SCAN DFPT permittivity and Born charges with their ground state (12 atoms, 36 k-points, 108-point k-mesh for the density and further k-points of its own for the field's response): 10 min on 4 vCPUs (Intel Xeon 6975P-C).", "Together these used 7.4 vCPU-hours."]}}